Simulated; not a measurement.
{"formula": "Na4Pm3SmS8", "space_group": "R-3m", "property": "relaxed structure and formation energy", "method": {"name": "r²SCAN", "program": "our DFT code", "known_error": "On compounds of trivalent lanthanides with 4f in the core in our tests, it missed measured volumes by 1.5% and five formation enthalpies by 0.1 eV per atom on average. Its competing phases and elements may have used any of our builds. Put on one zero, their energies agreed within 0.13 meV per atom in nine of ten, but about one magnetic run in fifty ended in another state."}, "notes": ["A learned potential took the relaxation's first steps, and DFT finished it. No distortion of lower symmetry was looked for, except any that an order of spins or orbitals brings, so the crystal may be unstable against one.", "The hull is built from a list of measured and predicted phases of these elements, in the same method. Most of those were relaxed by a learned potential and then loosely by DFT, which in a few left the potential's cell as it was.", "The density takes Pm's mass number as 145.", "A label such as Na1 counts that element's sites, in the structure's order.", "The formation energy is relative to bcc Na, double hcp Pm, rhombohedral Sm and orthorhombic S₈.", "Our list of phases has no other structure of this formula, so none was compared.", "Pm and Sm are calculated as trivalent, with their 4f electrons held in the core, so those moments and levels are left out. Their PAW files are pslibrary's, regenerated with an added f projector that was set by agreement with VASP.", "Holding 4f in the core leaves false steps in formation energy from one lanthanide to the next. The energy above the hull mostly cancels these steps. A frozen 4f shell overstates the lanthanides' contraction. In our r²SCAN tests against measured cells, insulators' volumes were typically 2% too large with Pr or Nd and 1 to 2% too small with Dy to Tm, against 0.5% too large with Y, La or Lu. Sm's empty 4f level may really lie below the conduction band, and narrow the gap.", "Promethium has no stable isotope, so this crystal is radioactive.", "The gap in r²SCAN is usually too narrow, unless a real 4f level lies inside it."], "caution": "Some of these results are doubtful; see the notes after them.", "values": {"formation_energy_eV_per_atom": -2.1, "energy_above_hull_meV_per_atom": 0, "band_gap_eV": 2.56, "density_g_per_cm3": 4.04, "volume_Å3_per_atom": 23.98, "magnetic_order_without_4f_moments": "none", "dimensions_of_bonding": 3, "is_polar": false, "nearest_neighbours_Å": {"Sm–S": 2.81, "Pm–S": 2.82, "Na–S": 2.94}, "neighbours": {"Na1": "6 S at 2.96 Å [NaS₆ octahedron]", "Na2": "6 S (4 at 2.94 and 2 at 2.95 Å) [NaS₆ octahedron]", "Pm": "6 S (2 at 2.82 and 4 at 2.83 Å) [PmS₆ octahedron, angles 87 to 93°]", "Sm": "6 S at 2.81 Å [SmS₆ octahedron]", "S1": "3 Pm at 2.82 Å and 3 Na at 2.95 Å", "S2": "1 Sm at 2.81 Å, 2 Pm at 2.83 Å and 3 Na (2 at 2.94 and 1 at 2.96 Å)"}, "lowest_mixture_of_other_formulas": [{"formula": "NaPmS2", "space_group": "R-3m", "share_of_atoms": 0.75, "formation_energy_eV_per_atom": -2.096, "structure_is_by_analogy": true}, {"formula": "NaSmS2", "space_group": "R-3m", "share_of_atoms": 0.25, "formation_energy_eV_per_atom": -2.111, "structure_is_from": "the Materials Project"}], "energy_above_that_mixture_meV_per_atom": 0}, "structure": {"cell": {"a": 8.169, "c": 19.919}, "sites": [["Na", "3a", 0, 0, 0], ["Na", "9e", 0.5, 0, 0], ["Pm", "9d", 0.5, 0, 0.5], ["Sm", "3b", 0, 0, 0.5], ["S", "6c", 0, 0, 0.2447], ["S", "18h", 0.1659, 0.8341, 0.5778]], "relaxed_in": "r²SCAN", "before_relaxation": {"source": "a calculated one from the Alexandria database", "space_group": "R-3m", "cell": {"a": 8.191, "c": 20.065}, "sites": [["Na", "3a", 0, 0, 0], ["Na", "9e", 0.5, 0, 0], ["Pm", "9d", 0.5, 0, 0.5], ["Sm", "3b", 0, 0, 0.5], ["S", "6c", 0, 0, 0.244], ["S", "18h", 0.1661, 0.8339, 0.5772]]}}, "notes_on_the_results": {"notes": ["Through its 6 S, Na1 shares edges with 6 Na and 6 Pm, and corners with 6 Sm. Through its 6 S, Na2 shares edges with 6 Na, 4 Pm and 2 Sm, and corners with 6 Pm. Through its 6 S, Pm shares edges with 6 Na, 4 Pm and 2 Sm, and corners with 6 Na. Through its 6 S, Sm shares edges with 6 Na and 6 Pm, and corners with 6 Na.", "No moments survive from a start with parallel spins.", "Whether the band gap is direct is left open, since the calculated cell is nearly 4 copies of a smaller one, whose bands it folds together."]}, "run_times": {"relaxation_and_ground_state": ["The learned potential PET-OMat, first guess at the structure, which DFT may not use (16 atoms): 6 s on 4 vCPUs (AMD EPYC).", "Our DFT code, r²SCAN single point, 2 runs (16 atoms): 21 s (3×3×3 k-mesh, spin-polarised) and 25 s (5×5×5 k-mesh) on 4 vCPUs (Intel Xeon).", "Our DFT code, r²SCAN relaxation (16 atoms, 3×3×3 k-mesh, 6 steps): 26 s on 4 vCPUs (Intel Xeon).", "Our DFT code, r²SCAN single point with band energies (16 atoms, 3×3×3 k-mesh, bands at 35 k-points): 6 s on 16 vCPUs (Intel Xeon).", "Our DFT code, r²SCAN single point with band energies (16 atoms, 3×3×3 k-mesh, bands at 3 k-points): 13 s on 4 vCPUs (Intel Xeon).", "Together these used 7.7 vCPU-minutes."]}}